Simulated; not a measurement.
{"formula": "TaB2", "space_group": "P6/mmm", "property": "phonon-limited electrical resistivity", "method": {"name": "Harmonic phonons and their coupling to the electrons by linear response in r²SCAN, without spin–orbit coupling, and then the Boltzmann equation, whose result our own script scales to the converged plasma energy", "program": "dft", "known_error": "In our tests it gave 0.35 to 1.6 times the measured resistivities of 37 compounds, and typically 0.85 times."}, "notes": ["The mesh of phonons stands for a supercell 12 Å wide. The electrons' smearing of 0.4 eV, with which the phonons were calculated, can hide a weak charge-density wave.", "The resistivity that is given without an axis is the inverse of the conductivity's mean over directions, the mean free path is a mean too, and the plasma energy a root mean square.", "Spin–orbit coupling is left out, which may matter with Ta.", "In our tests on 20 superconductors, λ in r²SCAN was typically 1.5 times the value inferred from experiment."], "structure": {"cell": {"a": 3.09, "c": 3.306}, "sites": [["Ta", "1a", 0, 0, 0], ["B", "2d", "1/3", "2/3", 0.5]], "relaxed_in": "r²SCAN", "starting_structure": "a measured one from the Crystallography Open Database"}, "values": {"resistivity_300K_microohm_cm": 12, "resistivity_by_axis_300K_microohm_cm": {"a": 12, "c": 12}, "resistivity_rise_300K_percent_per_K": 0.41, "resistivity_77K_microohm_cm": 1.8, "resistivity_of_8nm_wire_along_best_of_three_axes_300K_microohm_cm": 19, "current_weighted_mean_free_path_300K_nm": 5.6, "drude_lifetime_300K_fs": 4.7, "electronic_thermal_conductivity_by_wiedemann_franz_300K_W_per_m_K": 62, "plasma_energy_eV": 9.3, "plasma_energy_by_axis_eV": {"a": 9.2, "c": 9.6}, "root_mean_square_fermi_speed_1e6_m_per_s": 0.99, "states_of_both_spins_at_fermi_level_per_eV_per_atom": 0.31, "electron_phonon_coupling_lambda": 1.12, "transport_electron_phonon_coupling": 1.06, "phonon_energy_below_which_half_of_the_transport_coupling_lies_meV": 16, "phonon_energy_below_which_half_of_the_resistivity_at_77K_lies_meV": 13}, "measured": ["Measured: resistivity 37.4 μΩ cm (293 K).", "Measured: resistivity 14 μΩ cm.", "Measured: resistivity 33 μΩ cm (AlB2 type).", "Measured: resistivity 14 μΩ cm (295 K, handbook value).", "Measured: resistivity 37.4 μΩ cm (298 K, probably sintered sample)."], "ground_state": {"method": "r²SCAN", "program": "dft", "energy_above_hull_meV_per_atom": 65, "magnetic_order": "none"}, "notes_on_the_results": {"notes": ["In μΩ cm, the resistivity is 1207 times the transport coupling, λ_tr, over the square of the plasma energy in eV, times 0.86 for how fully 300 K excites the phonons, and times 0.94 for the rest: the current favours the states that scatter least, and the bands change within kT of the Fermi level. The rise with temperature and the value at 77 K are by Ziman's formula, which at 77 K lay 10 to 80% above the full Boltzmann equation in our tests.", "The wire is a square one along c, the best of three directions at right angles, whose walls scatter every electron diffusely. Wires in other directions may differ: in our two tests on cubic metals, they gave up to 7% more in NiAl, and about twice as much in ReO₃.", "The mean free path isn't scaled to the converged plasma energy, and its convergence with the mesh for the Fermi surface wasn't checked. With an eighth of the points on the mesh for the Fermi surface, the resistivity comes out 2% lower, and changes by up to 3% along single directions, and the wire's differs by under 1%. The full mesh's density of states is within 3% of the converged one. The phonons' own mesh wasn't refined."]}, "run_times": {"this_property": ["r²SCAN single point (3 atoms, 448 k-points): 3 s on 4 vCPUs (AMD EPYC).", "r²SCAN relaxation, 2 runs (3 atoms): 6 s (1,584 k-points, 4 steps) and 11 s (8,820 k-points, 5 steps) on 4 vCPUs (AMD EPYC).", "r²SCAN DFPT electron–phonon coupling with its ground state, Boltzmann resistivity and Eliashberg equations (3 atoms, 12×12×12 k-mesh, 4×4×4 q-mesh, 32×32×32 fine k- and q-mesh): 12 min on 16 vCPUs (AMD EPYC).", "Together these used 3.2 vCPU-hours."]}}